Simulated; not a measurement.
{"formula": "RuZn13", "space_group": "C2/m", "property": "plasma frequency and Fermi velocity", "method": {"name": "r²SCAN", "program": "The DFT code and BoltzTraP2 26.3.1", "known_error": "In our tests on 28 metals, its plasma frequencies missed the measured ones by 13% in the median and were mostly too high, most of all in the magnets Fe and FeSn, at 1.7 and 2.6 times the measured."}, "notes": ["BoltzTraP2 interpolated the bands from 792 irreducible k-points. The sums over the Fermi surface are at 300 K, without spin–orbit coupling. The plasma frequency is Drude's, unscreened. All electrons are taken to have one mean free path λ, which isn't calculated. Correlations that make electrons heavier are left out."], "values": {"plasma_frequency_eV": 4.72, "rms_fermi_velocity_1e5_m_per_s": 7.4, "resistivity_times_mean_free_path_1e-16_ohm_m2": 17.7, "lowest_plasma_frequency_eV": 4.34, "highest_plasma_frequency_eV": 5.2, "resistivity_times_mean_free_path_along_best_axis_1e-16_ohm_m2": 15.6, "resistivity_times_mean_free_path_along_worst_axis_1e-16_ohm_m2": 19.9}, "structure": {"cell": {"a": 10.727, "b": 7.505, "c": 5.084, "beta": 100.65}, "sites": [["Ru", "2a", 0, 0, 0], ["Zn", "2c", 0, 0, 0.5], ["Zn", "4i", 0.2247, 0, 0.8713], ["Zn", "4i", 0.3857, 0, 0.5616], ["Zn", "8j", 0.0776, 0.2985, 0.8176], ["Zn", "8j", 0.1781, 0.1834, 0.3011]], "relaxed_in": "r²SCAN", "starting_structure": "a calculated one, made by putting other elements into a structure from the Materials Project or the Crystallography Open Database and relaxing it with the learned potential PET-OMat"}, "ground_state": {"method": "r²SCAN", "program": "dft", "energy_above_hull_meV_per_atom": 0, "magnetic_order": "none"}, "notes_on_the_results": {"notes": ["The plasma frequency is 5.20 eV at 10° from [101], 4.57 along b and 4.34 at 27° from c, with a root mean square of 4.72. On their own k-mesh, these sums have 0.22 states per eV and atom at the Fermi level.", "The resistivity times λ is 15.6 × 10⁻¹⁶ Ω m² at 5° from [101], 18.1 along b and 19.9 at 21° from c, with a harmonic mean of 17.7."]}, "run_times": {"this_property": ["r²SCAN single point with band energies, 5 runs (14 atoms, 243 k-points): from 14 s (bands at 116 k-points) to 33 s (bands at 792 k-points) on 16 vCPUs (AMD EPYC), summing to 2.2 min.", "BoltzTraP2, band interpolation and Boltzmann transport, 3 runs (14 atoms, 4 bands): from 11 s (116 irreducible k-points) to 12 s (792 irreducible k-points) on 4 vCPUs (AMD EPYC), summing to 34 s.", "Together these used 37 vCPU-minutes."]}}